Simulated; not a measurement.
{"formula": "Yb2SnTaO6", "space_group": "C2/m", "property": "magnetic ground state among collinear orders", "method": {"name": "r²SCAN", "program": "dft", "known_error": "On compounds of Ce, Yb and the actinides in our tests, it told rightly whether a magnet has a net moment or is an antiferromagnet in 29 of 41, and gave moments to 30 of 43 that have no magnetic order. Its competing phases and elements may have used any of our builds. Put on one zero, their energies agreed within 0.13 meV per atom in nine of ten, but about one magnetic run in fifty ended in another state."}, "notes": ["The moments are spins alone, and a site's is that within a sphere whose radius is about 0.4 of its atom's shortest bond.", "The values with spin–orbit coupling rest on a further run, with no atom moved and the spins started along c. All the others leave it out.", "r²SCAN binds trivalent Yb too weakly, by about 0.6 eV for each Yb atom beyond its usual error, and divalent YbCl₂ by 0.4, in our tests against measurement. It also puts Yb's filled 4f levels too high, which narrows the gap of a compound of divalent Yb or closes it.", "r²SCAN can give a metal moments that are too large, or that the real one lacks, and can choose the wrong order."], "caution": "Some of these results are doubtful; see the notes after them.", "values": {"magnetic_order": "ferromagnetic", "kind_of_order_is_decided_in_this_method": false, "net_moment_μB_per_formula_unit": 1.0, "magnetisation_T": 0.081, "site_moments_μB": {"Yb": 0.51}, "spin_polarisation_at_fermi_level_percent": -100, "whole_band_gap_of_the_insulating_spin_eV": 1.23, "with_spin_orbit": {"sizes_of_spin_moments_μB": {"Yb": 0.39}, "net_spin_moment_μB_per_formula_unit": 0.76}, "without_it_on_the_same_k_points": {"sizes_of_spin_moments_μB": {"Yb": 0.51}, "net_spin_moment_μB_per_formula_unit": 1.0}, "list_of_orders": [{"order": "parallel spins", "energy_meV_per_magnetic_atom": 0}, {"order": "spins opposed in all of the Yb–Yb pairs at 3.62 Å, none at 4.28 Å and none at 4.57 Å", "energy_meV_per_magnetic_atom": 0.7}, {"order": "spins opposed in none of the Yb–Yb pairs at 3.62 Å, none at 4.28 Å and all at 4.57 Å", "energy_meV_per_magnetic_atom": 0.8}, {"order": "spins opposed in all of the Yb–Yb pairs at 3.62 Å, none at 4.28 Å and all at 4.57 Å", "energy_meV_per_magnetic_atom": 0.9}]}, "structure": {"cell": {"a": 10.347, "b": 5.627, "c": 5.492, "beta": 116.36}, "sites": [["Yb", "4i", 0.2463, 0, 0.7037], ["Sn", "2a", 0, 0, 0], ["Ta", "2d", 0, 0.5, 0.5], ["O", "4i", 0.3256, 0, 0.1461], ["O", "8j", 0.0977, 0.2574, 0.3721]], "relaxed_in": "r²SCAN", "starting_structure": "a calculated one from the Alexandria database"}, "ground_state": {"method": "r²SCAN", "program": "dft", "energy_above_hull_meV_per_atom": 230}, "notes_on_the_results": {"notes": ["By their coarse meshes of k-points, the list's energies can be several meV off.", "The polarisation is averaged over about 0.1 eV, and is negative since it favours the minority spin.", "The crystal's relaxation moved far from the starting structure.", "The magnetic order is undecided, since the lowest states are too close to rank with confidence. One of them has opposed spins and no net moment, and the values are for another.", "This is the lowest state found from 18 collinear starts. The list's distances and energies, per Yb, are from rougher runs with fewer k-points, on the structure relaxed from parallel spins. With the full k-points, and relaxed only where that promised a gain, the best other state lies 0.7 meV per Yb higher. The list leaves out further states, from +2.1 up.", "It is a half-metal, with its gap in the majority spin.", "With an open 4f shell on Yb, the crystal may really have a gap: in our tests r²SCAN left none in NaYbS₂, to which HSE06 gave 2.2 eV."]}}